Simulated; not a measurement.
{"step": "O–H → H on another O, sought towards the channel's middle, in a cell of charge +1", "site": "one of the stack's own O atoms", "place": "3.2 Å into the amorphous HfO₂ from interface 1, amorphous In₂O₃ under amorphous HfO₂", "stack": "amorphous HfO₂ on amorphous In₂O₃", "series": ["a proton's hop in amorphous HfO₂, towards the channel's middle, in a stack of amorphous HfO₂ on amorphous In₂O₃, by its depth at interface 1, amorphous In₂O₃ under amorphous HfO₂"], "model": "The clean cell has 250 atoms and is 11.0 × 11.0 Å in the plane. It repeats 14 Å of amorphous In₂O₃ and 12 Å of amorphous HfO₂, with no vacuum. The periodic stack has 14 Å of amorphous In₂O₃ and 12 Å of amorphous HfO₂, with two abrupt interfaces and no hydrogen. Both glasses were melted and quenched together, with walls to keep their cations from mixing, on the learned potential NEP89, and then annealed on the learned potential PET-MAD, while a restraint kept the layers from polarising along the normal. This one was chosen from 8 that r²SCAN relaxed, by their energies, gaps, built-in fields and odd coordinations. r²SCAN aged it by keeping whichever of 420 local disturbances lowered it without ordering the glass further, and relaxed its atoms and its period at a fixed area. It is one model of many possible local structures.", "method": "Plane-wave PAW DFT in our DFT code, with waves that fade out about a cutoff of 510 eV and end at 561, the one k-point (¼, ¼, ¼) and 0.01 eV of Gaussian smearing. A model of springs sketched routes for this step, with its possible partners and the sides from which they meet. A learned potential followed those, and proposed 2 routes. The meta-GGA r²SCAN took a single point at each one's top, and relaxed the ends of each, with all atoms free in a fixed lattice. It ran a climbing-image nudged elastic band of five inner images on 1 of them. The screened hybrid HSE06 then relaxed that route's ends and band again. The values in the double range-separated hybrid HISS are single points on HSE06's structures. A charge's periodic images are removed by this study's own solution of Komsa and Pasquarello's model for layered dielectrics. A band edge is the bulk's in the same functional, lined up by the potential in its layer. Every functional's start, top and end were solved with a search for lower electronic states. This is one step at one site of one model, and another mechanism can be lower. The energies have no vibrations, tunnelling or temperature.", "known_errors": "Against 10 measured activation energies of H₂'s reaction with dangling bonds and of the H's loss, with zero-point terms, HSE06 was 0.35 eV off on average (16% of their size). That missed our marks, but beat predicting no change between like cases. The others' mean misses were: HISS 0.36 eV (17%), r²SCAN 0.39 eV (18%). At the Si and Ge of a channel, its barriers counted from H₂ in the gas were on average 0.33 eV too low (21%), and its energies to free an H atom 0.48 eV too high (18%). Some of the measured barriers count from H₂ dissolved in the oxide, which could move that first error by 0.1 eV (6%) either way. Those are all in Si, SiGe, SiC or SiO₂, and no other material's, passivant's or step's energy was checked. In 162 cases drawn at random, a wider search from another seed found a top over 0.1 eV lower in r²SCAN for 11, by up to 1.05 eV (65% of its barrier). In 124 cases, VASP's r²SCAN barrier on the same structures differed by 0.01 eV on average (0.9%).", "conventions": "The reaction energy is the end's less the start's. Each is this route's own local minimum, with the reactants or the products side by side, and their lowest form can lie well under it. Atoms keep their numbers in the clean stack, but for added ones and the site's own H, which follow those, and z runs across the layers. Each near atom is given in one periodic image, so a bond may cross the cell's edge. An IAO charge is an atom's charge in our DFT code's intrinsic atomic orbitals. This thin cell's gap is wider than the bulk's, so it can hold a carrier on atoms that it would leave in a thick layer.", "bonds_in_HSE06": {"broken": ["O235–H251"], "formed": ["O243–H251"]}, "barrier_eV": {"HSE06": 0.47, "HISS": 0.53, "r²SCAN": 0.45}, "reverse_barrier_eV": {"HSE06": 0.87, "HISS": 0.94, "r²SCAN": 0.88}, "reaction_energy_eV": {"HSE06": -0.41, "HISS": -0.41, "r²SCAN": -0.43}, "agreement_of_the_functionals": {"spread_of_the_barrier": "0.08 eV, or 17% of HSE06's barrier", "all_give_the_reaction_energy_one_sign": true}, "paths": {"HSE06": {"distance_along_it_angstrom": [0.0, 0.46, 0.99, 1.48, 1.86, 2.35, 2.8], "uncorrected_energy_eV": [0.0, 0.07, 0.48, 0.06, -0.19, -0.36, -0.4], "lengths_angstrom": {"O235–H251": [0.98, 0.98, 1.22, 1.79, 2.18, 2.63, 2.86], "O243–H251": [2.19, 1.87, 1.23, 0.98, 0.97, 0.97, 0.97]}}, "r²SCAN": {"distance_along_it_angstrom": [0.0, 0.51, 0.98, 1.44, 1.91, 2.31, 2.78], "uncorrected_energy_eV": [0.0, 0.1, 0.46, 0.06, -0.25, -0.38, -0.43], "lengths_angstrom": {"O235–H251": [0.98, 0.99, 1.23, 1.77, 2.25, 2.63, 2.86], "O243–H251": [2.19, 1.81, 1.24, 0.99, 0.97, 0.97, 0.98]}}}, "hydrogen's_vibrations_in_r²SCAN": {"moving_atoms_with_all_others_held": ["H251"], "harmonic_modes_per_cm": {"start": [843, 973, 3388], "top": ["1076i", 1217, 1660], "end": [657, 830, 3456]}, "zero_point_energy_to_add_eV": {"barrier": {"H": -0.144, "D": -0.102}, "reverse_barrier": {"H": -0.128, "D": -0.091}, "reaction_energy": {"H": -0.016, "D": -0.011}}}, "rates": {"about": "Estimates as (kT/h) exp(−barrier/kT), with any zero-point term above, and with no entropy or tunnelling. They are for atoms that already lie as at that end, so the supply of a reactant isn't in them. A barrier under 0.15 eV has none, nor has a path with no top between its ends, or an end that is held or that lies over a dip. The isotope ratio is from the harmonic partition functions of the modes above. An error of 0.1 eV is a factor of 18 at 125 °C, and of 6 at 400 °C.", "forward at 125 °C": {"log10_per_second": {"HSE06": 8.8, "HISS": 8.0, "r²SCAN": 9.0}, "spread_in_decades": 1.0, "rate_over_that_with_D_for_every_moving_H": 3.7}, "forward at 400 °C": {"log10_per_second": {"HSE06": 10.7, "HISS": 10.3, "r²SCAN": 10.9}, "spread_in_decades": 0.6, "rate_over_that_with_D_for_every_moving_H": 2.4}, "reverse at 125 °C": {"log10_per_second": {"HSE06": 3.5, "HISS": 2.6, "r²SCAN": 3.4}, "spread_in_decades": 0.9, "rate_over_that_with_D_for_every_moving_H": 3.4}, "reverse at 400 °C": {"log10_per_second": {"HSE06": 7.6, "HISS": 7.1, "r²SCAN": 7.5}, "spread_in_decades": 0.5, "rate_over_that_with_D_for_every_moving_H": 2.3}}, "electrons_in_HSE06": {"gap of amorphous In₂O₃, eV": 2.04, "start": {"iao_charges": {"H251": 0.39, "O235": -0.75, "O243": -0.81}}, "top": {"iao_charges": {"H251": 0.36, "O235": -0.79, "O243": -0.82}}, "end": {"iao_charges": {"H251": 0.39, "O235": -0.79, "O243": -0.78}}}, "ends_in_HSE06": {"start": [{"atom": "H251", "bonds_angstrom": {"O235": 0.977}}, {"atom": "O235", "bonds_angstrom": {"H251": 0.977, "Hf156": 2.171, "Hf163": 2.269, "Hf155": 2.332}, "bond_angles_degrees": [86.2, 94.0, 98.6, 99.6, 107.4, 152.7]}, {"atom": "O243", "bonds_angstrom": {"Hf149": 2.027, "Hf156": 2.116, "Hf139": 2.214}, "bond_angles_degrees": [103.3, 112.8, 123.1]}], "end": [{"atom": "H251", "bonds_angstrom": {"O243": 0.97}}, {"atom": "O235", "bonds_angstrom": {"Hf156": 2.02, "Hf163": 2.134, "Hf155": 2.255}, "bond_angles_degrees": [100.2, 105.0, 149.7]}, {"atom": "O243", "bonds_angstrom": {"H251": 0.97, "Hf149": 2.131, "Hf156": 2.292, "Hf139": 2.448}, "bond_angles_degrees": [98.9, 101.7, 107.4, 109.5, 115.6, 121.4]}]}, "near_atoms_in_HSE06_angstrom": {"start": {"H251": [0.07, -0.48, 0.48], "O235": [-0.77, -0.88, 0.18], "O243": [0.51, 1.1, -0.97], "Hf156": [-0.33, -0.58, -1.92], "O219": [0.3, 0.23, 2.3], "Hf149": [-0.58, 2.43, 0.1], "Hf155": [-1.65, -0.21, 2.23], "O93": [-2.16, 1.39, 0.91], "O55": [0.8, -2.21, -1.35], "Hf163": [-0.17, -3.06, 0.38], "O245": [2.91, -0.75, -0.57], "O210": [-0.67, -2.19, 2.35], "O113": [1.09, 0.08, -3.19], "O203": [-2.07, 0.29, -2.52], "O232": [1.6, -2.61, 1.3], "O190": [-1.63, 2.74, -1.57], "Hf139": [1.69, 2.06, -2.58], "O208": [-3.1, -1.58, 1.43], "O224": [1.05, 3.68, -1.21], "O180": [-1.89, -3.56, -0.65], "O197": [3.36, 2.33, -1.46], "Hf141": [4.31, 0.74, -0.84]}, "top, those over 0.1 Å from the start": {"H251": [0.0, 0.0, 0.0], "O243": [0.46, 0.91, -0.69], "Hf156": [-0.4, -0.68, -1.95], "O113": [1.0, 0.15, -3.14]}, "end, those over 0.1 Å from the start": {"H251": [1.3, 0.52, -0.22], "O235": [-1.1, -1.02, 0.06], "O243": [0.64, 1.01, -0.73], "Hf156": [-0.46, -0.67, -1.83], "Hf149": [-0.6, 2.48, 0.19], "Hf155": [-1.62, -0.25, 2.11], "Hf163": [-0.25, -2.95, 0.39], "O245": [2.85, -0.67, -0.53], "O113": [1.06, 0.11, -3.07], "O190": [-1.53, 2.63, -1.56], "O208": [-3.21, -1.62, 1.52]}}, "run_times": ["r²SCAN relaxation in our DFT code (250 atoms): 114 s on 16 vCPUs (AMD EPYC).", "r²SCAN single point with a search for lower states in our DFT code, 4 runs (250 to 251 atoms): 163 to 217 s each on 32 vCPUs (AMD EPYC).", "sketches of the reaction's routes from a model of springs: 3 s on 2 vCPUs (AMD EPYC).", "searches for saddles and their ends with a learned potential, and not DFT (251 atoms): 13 s on one shared H100.", "r²SCAN single point in our DFT code, 2 runs (251 atoms): 60 to 107 s each on 16 vCPUs (AMD EPYC).", "r²SCAN relaxation of a reaction's end in our DFT code, 4 runs (251 atoms): 126 to 264 s each on 16 vCPUs (AMD EPYC, Intel Xeon).", "r²SCAN elastic band in our DFT code (251 atoms): 478 s on 32 vCPUs (AMD EPYC).", "HSE06 relaxation in our DFT code (250 atoms): 29 s on one H200.", "HSE06 single point with a search for lower states in our DFT code, 3 runs (250 to 251 atoms): 55 to 61 s each on one H200.", "HSE06 relaxation of a reaction's end in our DFT code, 2 runs (251 atoms): 17 to 30 s each on one H200.", "HSE06 elastic band in our DFT code (251 atoms): 114 s on one H100.", "HSE06 single point with a search for lower states in our DFT code (251 atoms): 63 s on one H100.", "HISS single point with a search for lower states in our DFT code, 2 runs (250 to 251 atoms): 83 to 93 s each on one H200.", "HISS single point with a search for lower states in our DFT code, 2 runs (251 atoms): 86 to 94 s each on one H100.", "r²SCAN displacements of hydrogen in our DFT code, 3 runs (251 atoms): 214 to 262 s each on 16 vCPUs (AMD EPYC)."]}